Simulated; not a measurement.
{"formula": "C8H12ClNO6", "space_group": "P-1", "property": "orbital make-up of the electronic states", "method": {"name": "r²SCAN+rVV10, with Löwdin's projections of the states", "program": "our DFT code", "known_error": "In our tests on 61 crystals, our DFT code and VASP agreed within 0.05 eV on a centre and 1 point on a share nine times in ten, but another choice of orbitals often changes a share by 10 to 60% of itself, and typically moves a centre by 0.1 eV, or by 0.3 for an early metal's d and 0.7 for a metal's p."}, "notes": ["Our DFT code projects the states on free atoms' orbitals, made orthogonal by Löwdin's method, and our own script averages over energy, so counts and shares are approximate.", "A shell's centre is the mean energy of the middle 80% of its filled states, over all its element's atoms, and its marks are the means around their 10% and 90% points. Its count includes its share of the bonds, so a formally empty shell has one too.", "Energies are from the valence-band top, and states are counted down to −12 eV. A shell may have gaps between its marks, so its centre is a mean and needn't be a level. Weight in a distant band can pull a mark far out, and the centre too.", "The shares of the highest filled and the lowest empty state are means over any states that are degenerate with them. Those within 0.3 eV can differ, since a flatter band nearby can outweigh that state.", "The rest of the states lies in shells that aren't named, such as most elements' outer s, or in no orbital, as between the atoms.", "The remaining notes are on the crystal's structure and ground state.", "In a crystal of molecules, the gap in r²SCAN+rVV10 was typically 35 to 45% narrower than by G₀W₀ in our tests."], "caution": "Some of these results are doubtful; see the notes after them.", "structure": {"cell": {"a": 7.364, "b": 8.09, "c": 8.897, "alpha": 107.63, "beta": 94.64, "gamma": 103.4}, "sites": [["C", "2i", 0.0279, 0.199, 0.1879], ["C", "2i", 0.0544, 0.2311, 0.0461], ["C", "2i", 0.1697, 0.158, 0.2726], ["C", "2i", 0.2214, 0.2202, 0.9848], ["C", "2i", 0.2471, 0.2532, 0.8292], ["C", "2i", 0.2369, 0.4424, 0.8418], ["C", "2i", 0.3346, 0.143, 0.2111], ["C", "2i", 0.36, 0.1742, 0.0675], ["H", "2i", 0.0606, 0.7441, 0.0203], ["H", "2i", 0.1355, 0.1565, 0.7329], ["H", "2i", 0.0976, 0.459, 0.863], ["H", "2i", 0.1454, 0.8411, 0.6673], ["H", "2i", 0.1927, 0.3757, 0.5929], ["H", "2i", 0.2088, 0.0602, 0.4434], ["H", "2i", 0.2242, 0.594, 0.6926], ["H", "2i", 0.3426, 0.5444, 0.9382], ["H", "2i", 0.3825, 0.2336, 0.797], ["H", "2i", 0.4082, 0.5022, 0.6778], ["H", "2i", 0.4411, 0.1047, 0.2745], ["H", "2i", 0.4871, 0.1575, 0.0178], ["O", "2i", 0.1153, 0.5945, 0.4062], ["O", "2i", 0.1396, 0.7968, 0.7577], ["O", "2i", 0.1319, 0.1328, 0.4137], ["O", "2i", 0.2946, 0.8992, 0.5095], ["O", "2i", 0.2704, 0.7343, 0.2346], ["O", "2i", 0.4478, 0.6676, 0.4329], ["N", "2i", 0.2689, 0.4818, 0.691], ["Cl", "2i", 0.2814, 0.7218, 0.3929]], "relaxed_in": "r²SCAN+rVV10", "starting_structure": "a measured one from the Crystallography Open Database"}, "values": {"filled_shells": {"C 2p": {"electrons_per_atom": 2.8, "centre_eV": -5.17, "lower_mark_eV": -9.7, "upper_mark_eV": -1.1}, "H 1s": {"electrons_per_atom": 0.6, "centre_eV": -6.62, "lower_mark_eV": -10.6, "upper_mark_eV": -3.4}, "O 2p": {"electrons_per_atom": 4.7, "centre_eV": -4.74, "lower_mark_eV": -9.3, "upper_mark_eV": -2.1}, "N 2p": {"electrons_per_atom": 3.9, "centre_eV": -8.38, "lower_mark_eV": -10.2, "upper_mark_eV": -5.3}, "Cl 3p": {"electrons_per_atom": 1.4, "centre_eV": -8.97, "lower_mark_eV": -9.5, "upper_mark_eV": -7.3}}, "shares_within_0.3_eV_of_the_valence_band_top_percent": {"C 2p": 70, "O 2p": 27, "H 1s": 1, "the rest": 2}, "shares_within_0.3_eV_of_the_conduction_band_bottom_percent": {"C 2p": 85, "H 1s": 3, "O 2p": 3, "the rest": 9}, "shares_of_the_highest_filled_state_percent": {"C 2p": 73, "O 2p": 23, "H 1s": 2, "N 2p": 1, "the rest": 2}, "shares_of_the_lowest_empty_state_percent": {"C 2p": 84, "H 1s": 4, "O 2p": 2, "Cl 3p": 1, "the rest": 9}}, "ground_state": {"method": "r²SCAN+rVV10", "program": "our DFT code", "energy_above_hull_meV_per_atom": 452, "magnetic_order": "none"}, "notes_on_the_results": {"notes": ["What a shell has below the lowest energy that is counted, as in the 2s bands of N, O and F, is left out, so its count can be short. That limit may run through a band here, so the marks and centres of H 1s and N 2p may depend on it.", "The remaining notes are on the crystal's structure and ground state.", "Its volume ends 5% smaller than in the measured structure from which it began. The calculation leaves out thermal and zero-point expansion."]}, "run_times": {"this_property": ["Our DFT code, r²SCAN+rVV10 single point with density of states (56 atoms, 48 k-points, 448-point k-mesh for the density of states): 4.2 min on 16 vCPUs (Intel Xeon)."]}}